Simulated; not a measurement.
{"formula": "RbFe(SeO3)(SeO4)", "space_group": "R-3m", "property": "relaxed structure and formation energy", "method": {"name": "r²SCAN+U (U = 2.5 eV on Fe)", "program": "dft", "known_error": "On oxides and halides with a U in our tests, it missed measured formation enthalpies by 0.03 eV per atom and volumes by 1% on average. Its competing phases and elements may have used any of our builds. Put on one zero, their energies agreed within 0.13 meV per atom in nine of ten, but about one magnetic run in fifty ended in another state."}, "notes": ["The hull is built from a list of measured and predicted phases of these elements, in the same method. Most of those were relaxed by a learned potential and then loosely by DFT, which in a few left the potential's cell as it was.", "The energies of the metals with a U, and of O₂, F₂ and Cl₂, each have a shift that is fitted to measured formation enthalpies.", "A label such as Rb1 counts that element's sites, in the structure's order.", "The formation energy is relative to bcc Rb, Fe's fitted energy, trigonal Se and O₂'s fitted energy.", "Our list of phases has no other structure of this formula, so none was compared.", "Its gap is called direct or indirect in the zone of the magnetic cell, which is twice as large as the crystal's primitive cell and folds its bands.", "In our tests on oxides, the gap in r²SCAN with a U missed measured ones by 0.5 eV on average, and was about as often too wide as too narrow.", "r²SCAN+U can choose the wrong magnetic order, or give one to a crystal that really has none."], "caution": "Some of these results are doubtful; see the notes after them.", "structure": {"cell": {"a": 5.447, "c": 40.867}, "sites": [["Rb", "3a", 0, 0, 0], ["Rb", "3b", 0, 0, 0.5], ["Fe", "6c", 0, 0, 0.0981], ["Se", "6c", 0, 0, 0.2289], ["Se", "6c", 0, 0, 0.385], ["O", "6c", 0, 0, 0.3455], ["O", "18h", 0.1594, 0.8406, 0.791], ["O", "18h", 0.1646, 0.8354, 0.6012]], "relaxed_in": "r²SCAN+U (U = 2.5 eV on Fe)", "before_relaxation": {"source": "a measured one from the Crystallography Open Database", "space_group": "R-3m", "cell": {"a": 5.339, "c": 41.206}, "sites": [["Rb", "3a", 0, 0, 0], ["Rb", "3b", 0, 0, 0.5], ["Fe", "6c", 0, 0, 0.0988], ["Se", "6c", 0, 0, 0.2285], ["Se", "6c", 0, 0, 0.3865], ["O", "6c", 0, 0, 0.3475], ["O", "18h", 0.1592, 0.8408, 0.7913], ["O", "18h", 0.1639, 0.8361, 0.6004]]}}, "values": {"formation_energy_eV_per_atom": -1.306, "energy_above_hull_meV_per_atom": 0, "band_gap_eV": 2.65, "gap_is_direct": true, "least_direct_gap_eV": 2.65, "density_g_per_cm3": 3.9, "volume_Å3_per_atom": 15.91, "magnetic_order": "antiferromagnetic", "kind_of_order_is_decided_in_this_method": true, "net_moment_μB_per_formula_unit": 0.0, "dimensions_of_bonding": 3, "is_polar": false, "nearest_neighbours_Å": {"Se–O": 1.61, "Fe–O": 1.96, "Rb–O": 3.11}, "neighbours": {"Rb1": "12 O (6 at 3.11 and 6 at 3.18 Å)", "Rb2": "12 O at 3.23 Å", "Fe": "6 O (3 at 1.96 and 3 at 2.08 Å) [FeO₆ octahedron, angles 83 to 93°]", "Se1": "3 O at 1.71 Å [SeO₃ trigonal pyramid]", "Se2": "4 O (1 at 1.61 and 3 at 1.65 Å) [SeO₄ tetrahedron]", "O1": "1 Se at 1.61 Å and 3 Rb at 3.18 Å", "O2": "1 Se at 1.71 Å, 1 Fe at 1.96 Å (Se–O–Fe 119°) and 2 Rb at 3.23 Å", "O3": "1 Se at 1.65 Å, 1 Fe at 2.08 Å (Se–O–Fe 160°) and 1 Rb at 3.11 Å"}, "lowest_mixture_of_other_formulas": [{"formula": "RbFe(SeO4)2", "space_group": "R-3", "share_of_atoms": 0.545, "formation_energy_eV_per_atom": -1.241, "structure_is_from": "Alexandria"}, {"formula": "RbFe(SeO3)2", "space_group": "Pnma", "share_of_atoms": 0.455, "formation_energy_eV_per_atom": -1.382, "structure_is_by_analogy": true}], "energy_above_that_mixture_meV_per_atom": 0}, "measured": ["Measured at an unlisted temperature: a = 5.339 Å and c = 41.206 Å (Giester, Journal of Alloys and Compounds 308, 71, 2000; COD 1521076). The relaxed volume is 3.2% larger. In the measured cell, the relaxed fractional coordinates put every atom within 0.09 Å of its measured place.", "Measured: volume 15.41 Å³/atom (diffraction)."], "notes_on_the_results": {"notes": ["A learned potential took the relaxation's first steps, and DFT finished it. Its relaxation looked for no distortion of lower symmetry, except any that an order of spins or orbitals brings. A separate calculation of its harmonic phonons, in the same method, gave an imaginary mode. That may mean that the crystal would distort at 0 K, but in a metal or a magnet it can also be only an error of that calculation. These values are for the structure as given.", "Through its 6 O, Fe shares corners with 6 Se. Through its 3 O, Se1 shares corners with 3 Fe. Through its 4 O, Se2 shares corners with 3 Fe. That count leaves out Rb.", "The relaxed crystal is itself among the listed phases, one from the Materials Project, and the Materials Project or the COD lists a sample in its space group.", "A non-collinear magnetic order, of which none was calculated, is likely to be lower.", "Occupations of the d shells' natural orbitals, out of 1 for each spin, with U = 2.5 eV on Fe: Fe, majority 1.00 × 2, 0.99 × 3 and minority 0.23 × 2, 0.10 × 2, 0.08."]}, "run_times": {"relaxation_and_ground_state": ["r²SCAN+U single point, 6 runs (22 atoms, spin-polarised): from 16 s to 25 s (both of those: 49 k-points, light settings) on 4 vCPUs (AMD EPYC), summing to 2.0 min.", "r²SCAN+U single point, 10 runs (spin-polarised): from 11 s (22 atoms, 121 k-points) to 40 s (44 atoms, 64 k-points, light settings) on 16 vCPUs (AMD EPYC), summing to 3.4 min.", "r²SCAN+U relaxation (22 atoms, 49 k-points, spin-polarised, 7 steps): 17 s on 16 vCPUs (AMD EPYC).", "r²SCAN+U single point (22 atoms, 49 k-points, light settings): 15 s on 4 vCPUs (AMD EPYC).", "r²SCAN+U single point with band energies, 2 runs (44 atoms, 64 k-points, spin-polarised): 43 s (bands at 25 k-points) and 78 s (bands at 43 k-points) on 16 vCPUs (AMD EPYC).", "Together these used 1.7 vCPU-hours."]}}